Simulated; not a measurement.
{"formula": "Mg2Ga6Al", "space_group": "Amm2", "property": "orbital make-up of the electronic states", "method": {"name": "r²SCAN, with Löwdin's projections of the states", "program": "our DFT code", "known_error": "In our tests on 61 crystals, our DFT code and VASP agreed within 0.05 eV on a centre and 1 point on a share nine times in ten, but another choice of orbitals often changes a share by 10 to 60% of itself, and typically moves a centre by 0.1 eV, or by 0.3 for an early metal's d and 0.7 for a metal's p."}, "notes": ["Our DFT code projects the states on free atoms' orbitals, made orthogonal by Löwdin's method, and our own script averages over energy, so counts and shares are approximate.", "A shell's centre is the mean energy of the middle 80% of its filled states, over all its element's atoms, and its marks are the means around their 10% and 90% points. Its count includes its share of the bonds, so a formally empty shell has one too.", "Energies are from the Fermi level, and states are counted down to −17 eV. A shell may have gaps between its marks, so its centre is a mean and needn't be a level. Weight in a distant band can pull a mark far out, and the centre too.", "Densities of states are of both spins, and are converged to about 5%, except beside narrow peaks and in dips. Those at the Fermi level are averaged over about 0.1 eV, so beside a steep edge they take in its tail.", "The rest of the states lies in shells that aren't named, such as most elements' outer s, or in no orbital, as between the atoms. Most metals' empty p shells aren't projected on, so their neighbours' counts and shares take in part of that weight."], "values": {"filled_shells": {"Ga 4s": {"electrons_per_atom": 1.3, "centre_eV": -5.6, "lower_mark_eV": -9.8, "upper_mark_eV": -1.2}, "Ga 4p": {"electrons_per_atom": 2.1, "centre_eV": -3.87, "lower_mark_eV": -8.6, "upper_mark_eV": -0.7}, "Al 3p": {"electrons_per_atom": 2.1, "centre_eV": -4.18, "lower_mark_eV": -8.8, "upper_mark_eV": -0.7}}, "states_at_the_fermi_level_per_eV_per_atom": 0.32, "mean_states_per_eV_per_atom_in_ranges_from_the_fermi_level": {"−1.5 to 0 eV": 0.36, "−0.3 to 0 eV": 0.38, "0 to 0.3 eV": 0.34, "0 to 1.5 eV": 0.36}, "shares_at_the_fermi_level_percent": {"Ga 4p": 58, "Ga 4s": 19, "Al 3p": 8, "the rest": 15}, "states_at_the_fermi_level_per_eV_per_atom_of_its_element": {"Ga 4s": 0.094, "Ga 4p": 0.28, "Al 3p": 0.25}}, "structure": {"cell": {"a": 3.098, "b": 13.974, "c": 7.572}, "sites": [["Mg", "4d", 0, 0.1539, 0], ["Ga", "2a", 0, 0, 0.4214], ["Ga", "2b", 0.5, 0, 0.1396], ["Ga", "4d", 0, 0.1495, 0.63], ["Ga", "4e", 0.5, 0.1967, 0.3187], ["Al", "2b", 0.5, 0, 0.7763]], "relaxed_in": "r²SCAN", "starting_structure": "a calculated one from the Alexandria database"}, "ground_state": {"method": "r²SCAN", "program": "our DFT code", "energy_above_hull_meV_per_atom": 145, "magnetic_order": "none"}, "notes_on_the_results": {"notes": ["Within 1.5 eV of the Fermi level the density of states, per eV and atom and averaged over about 0.1 eV, is highest (0.43) at the upper end of that range. Within 1.5 eV of the Fermi level it is lowest (0.32) at −0.55 eV."]}, "run_times": {"this_property": ["Our DFT code, r²SCAN single point with density of states (9 atoms, 396 k-points, 2,100-point k-mesh for the density of states): 58 s on 16 vCPUs (Intel Xeon)."]}}